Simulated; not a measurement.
{"formula": "Na2SrCoO4", "space_group": "I-4", "property": "relaxed structure and formation energy", "method": {"name": "r²SCAN+U (U = 2.3 eV on Co)", "program": "dft", "known_error": "On oxides and halides with a U in our tests, it missed measured formation enthalpies by 0.03 eV per atom and volumes by 1% on average. Its competing phases and elements may have used any of our builds. Put on one zero, their energies agreed within 0.13 meV per atom in nine of ten, but about one magnetic run in fifty ended in another state."}, "notes": ["A learned potential took the relaxation's first steps, and DFT finished it. No distortion of lower symmetry was looked for, except any that an order of spins or orbitals brings, so the crystal may be unstable against one.", "The hull is built from a list of measured and predicted phases of these elements, in the same method. Most of those were relaxed by a learned potential and then loosely by DFT, which in a few left the potential's cell as it was.", "The energies of the metals with a U, and of O₂, F₂ and Cl₂, each have a shift that is fitted to measured formation enthalpies.", "A label such as Na1 counts that element's sites, in the structure's order.", "The formation energy is relative to bcc Na, fcc Sr (ferromagnetic in r²SCAN, unlike the real metal; the moments lower that metal by about 8 meV per Sr atom), Co's fitted energy and O₂'s fitted energy.", "Our list of phases has no other structure of this formula, so none was compared.", "Its gap is called direct or indirect in the zone of the magnetic cell, which is 4 times as large as the crystal's primitive cell and folds its bands.", "In our tests on oxides, the gap in r²SCAN with a U missed measured ones by 0.5 eV on average, and was about as often too wide as too narrow.", "r²SCAN+U can choose the wrong magnetic order, or give one to a crystal that really has none."], "caution": "Some of these results are doubtful; see the notes after them.", "values": {"formation_energy_eV_per_atom": -1.8, "energy_above_hull_meV_per_atom": 54, "band_gap_eV": 1.38, "gap_is_direct": false, "least_direct_gap_eV": 1.4, "density_g_per_cm3": 3.99, "volume_Å3_per_atom": 13.35, "magnetic_order": "antiferromagnetic", "kind_of_order_is_decided_in_this_method": true, "net_moment_μB_per_formula_unit": 0.0, "dimensions_of_bonding": 3, "is_polar": false, "nearest_neighbours_Å": {"Co–O": 1.78, "Na–O": 2.28, "Sr–O": 2.54}, "neighbours": {"Na1": "8 O (4 at 2.33 and 4 at 2.90 Å)", "Na2": "4 O at 2.28 Å [NaO₄, with angles of 91 and 165°]", "Sr": "8 O (4 at 2.54 and 4 at 2.73 Å)", "Co": "4 O at 1.78 Å [CoO₄, with angles of 92 and 161°]", "O": "1 Co at 1.78 Å, 3 Na (1 at 2.28, 1 at 2.33 and 1 at 2.90 Å) and 2 Sr at 2.54 and 2.73 Å"}, "shortest_distances_of_other_pairs_Å": {"Na–Na": 3.29, "Na–Sr": 3.29, "Na–Co": 3.29, "Sr–Co": 3.29}, "lowest_mixture_of_other_formulas": [{"formula": "Na4CoO4", "space_group": "P-1", "share_of_atoms": 0.375, "formation_energy_eV_per_atom": -1.494, "structure_is_by_analogy": true}, {"formula": "NaCoO2", "space_group": "R-3m", "share_of_atoms": 0.333, "formation_energy_eV_per_atom": -1.532, "structure_is_from": "the Materials Project"}, {"formula": "SrO", "space_group": "Fm-3m", "share_of_atoms": 0.167, "formation_energy_eV_per_atom": -3.05, "structure_is_from": "the Materials Project"}, {"formula": "SrO2", "space_group": "C2/c", "share_of_atoms": 0.125, "formation_energy_eV_per_atom": -2.196, "structure_is_from": "OQMD"}], "energy_above_that_mixture_meV_per_atom": 54}, "structure": {"cell": {"a": 5.674, "c": 6.633}, "sites": [["Na", "2a", 0, 0, 0], ["Na", "2c", 0, 0.5, 0.25], ["Sr", "2b", 0, 0, 0.5], ["Co", "2d", 0, 0.5, 0.75], ["O", "8g", 0.2025, 0.2662, 0.795]], "relaxed_in": "r²SCAN+U (U = 2.3 eV on Co)", "before_relaxation": {"source": "a calculated one from the Alexandria database", "space_group": "I-4", "cell": {"a": 5.728, "c": 6.791}, "sites": [["Na", "2a", 0, 0, 0], ["Na", "2c", 0, 0.5, 0.25], ["Sr", "2b", 0, 0, 0.5], ["Co", "2d", 0, 0.5, 0.75], ["O", "8g", 0.2028, 0.2689, 0.8011]]}}, "notes_on_the_results": {"notes": ["Through its 8 O, Na1 shares faces with 2 Sr, edges with 4 Na, 4 Sr and 4 Co, and corners with 8 Na. Through its 4 O, Na2 shares edges with 4 Na and 4 Sr, and corners with 4 Co. Through its 8 O, Sr shares faces with 2 Na, edges with 8 Na and 4 Co, and corners with 8 Sr. Through its 4 O, Co shares edges with 4 Na and 4 Sr, and corners with 4 Na.", "The SrO₂ in the mixture lies 9 meV per atom below a measured form, which is in space group I4/mmm (COD 1010114).", "Occupations of the d shells' natural orbitals, out of 1 for each spin, with U = 2.3 eV on Co: Co, majority 1.00 × 3, 0.97, 0.67 and minority 0.95, 0.52, 0.32, 0.31 × 2.", "The electrons with a U may settle in several states, and this is the lowest that a search found in this cell."]}, "run_times": {"relaxation_and_ground_state": ["The learned potential PET-OMat, first guess at the structure, which DFT may not use (8 atoms): 6 s on 4 vCPUs (AMD EPYC).", "r²SCAN+U single point, 13 runs (spin-polarised): from 12 s (8 atoms, 108 k-points, light settings) to 2.9 min (32 atoms, 3×3×3 k-mesh, light settings) on 4 vCPUs (Intel Xeon), summing to 7.3 min.", "r²SCAN+U single point, 4 runs (spin-polarised): from 11 s (32 atoms, 32 k-points, light settings) to 60 s (32 atoms, 128 k-points) on 16 vCPUs (Intel Xeon), summing to 1.9 min.", "r²SCAN+U search for the lowest filling of the orbitals, 2 runs (spin-polarised, light settings): 11 s (8 atoms, 3×3×3 k-mesh) and 30 s (32 atoms, 2×2×2 k-mesh) on 4 vCPUs (Intel Xeon).", "r²SCAN+U relaxation (8 atoms, 96 k-points, spin-polarised, 4 steps): 25 s on 4 vCPUs (Intel Xeon).", "r²SCAN+U single point (8 atoms, 96 k-points, light settings): 11 s on 4 vCPUs (Intel Xeon).", "r²SCAN+U single point with band energies, 2 runs (32 atoms, 128 k-points, spin-polarised): 43 s (bands at 12 k-points) and 71 s (bands at 44 k-points) on 16 vCPUs (Intel Xeon).", "Together these used 96 vCPU-minutes."]}}